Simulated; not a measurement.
{"formula": "SrAc3Fe4O12", "space_group": "Amm2", "property": "magnetic ground state among collinear orders", "method": {"name": "r²SCAN+U (U = 2.5 eV on Fe)", "program": "dft", "known_error": "On oxides and halides with a U in our tests, it told rightly whether a magnet has a net moment or is an antiferromagnet in 158 of 184, missed measured ordered moments by 0.3 μB on average, and gave an order to 10 of 11 that really have none."}, "notes": ["The moments are spins alone, and a site's is that within a sphere whose radius is about 0.4 of its atom's shortest bond.", "A label such as O4 counts that element's sites, in the structure's order.", "The values with spin–orbit coupling rest on a further run, with no atom moved and the spins started along c. All the others leave it out."], "caution": "Some of these results are doubtful; see the notes after them.", "values": {"magnetic_order": "antiferromagnetic", "kind_of_order_is_decided_in_this_method": false, "net_moment_μB_per_formula_unit": 0.0, "site_moments_μB": {"Fe": [3.8, -3.8], "O4": [0.1, -0.1], "O1": [0.11, -0.11], "O2": [0.11, -0.11]}, "with_spin_orbit": {"sizes_of_spin_moments_μB": {"Fe": 3.8}}, "without_it_on_the_same_k_points": {"sizes_of_spin_moments_μB": {"Fe": 3.8}}, "list_of_orders": [{"order": "spins opposed in all of the Fe–Fe pairs at 3.91 Å, half at 3.97 Å, all at 4.01 Å, half at 5.57 Å, all at 5.59 Å and 2/3 at 5.63 Å", "energy_meV_per_magnetic_atom": -74}, {"order": "spins opposed in none of the Fe–Fe pairs at 3.91 Å, all at 3.97 Å, none at 4.01 Å, all at 5.57 Å, none at 5.59 Å and 2/3 at 5.63 Å", "energy_meV_per_magnetic_atom": -72}, {"order": "spins opposed in half of the Fe–Fe pairs at 3.91 Å, half at 3.97 Å, half at 4.01 Å, half at 5.57 Å, all at 5.59 Å and 2/3 at 5.63 Å", "energy_meV_per_magnetic_atom": -71}, {"order": "the ground state's order (spins opposed in all of the Fe–Fe pairs at 3.91 Å, half at 3.97 Å, none at 4.01 Å, half at 5.57 Å, all at 5.59 Å and 2/3 at 5.63 Å)", "energy_meV_per_magnetic_atom": -69}, {"order": "spins opposed in all of the Fe–Fe pairs at 3.91 Å, all at 3.97 Å, all at 4.01 Å, none at 5.57 Å, none at 5.59 Å and none at 5.63 Å", "energy_meV_per_magnetic_atom": -52}, {"order": "parallel spins", "energy_meV_per_magnetic_atom": 0}]}, "structure": {"cell": {"a": 7.88, "b": 7.83, "c": 8.036}, "sites": [["Sr", "2a", 0, 0, 0], ["Fe", "8f", 0.2457, 0.2497, 0.2506], ["Ac", "2a", 0, 0, 0.5008], ["Ac", "2b", 0.5, 0, 0.0001], ["Ac", "2b", 0.5, 0, 0.5013], ["O", "4c", 0.2245, 0, 0.7504], ["O", "4c", 0.2816, 0, 0.2503], ["O", "4d", 0, 0.2199, 0.2504], ["O", "4e", 0.5, 0.2226, 0.7512], ["O", "8f", 0.2527, 0.2456, 0.5006]], "relaxed_in": "r²SCAN+U (U = 2.5 eV on Fe)", "starting_structure": "a guess, made by putting other elements into another crystal's structure, and relaxing or resizing it with learned potentials"}, "ground_state": {"method": "r²SCAN+U", "program": "dft", "energy_above_hull_meV_per_atom": 5}, "notes_on_the_results": {"notes": ["By their coarse meshes of k-points, the list's energies can be several meV off.", "The crystal's relaxation began in space group Pmm2 with 20 atoms in the primitive cell, and didn't keep that symmetry.", "The magnetic order is undecided, since the lowest states are too close to rank with confidence. One of them has a net moment of 9.0 μB per formula unit, and the values are for another. Spins are opposed in all of the Fe–Fe pairs at 3.87 Å and in none at 3.92 Å. The spins form (102) layers 1.8 Å apart, two up and two down. The pairs that O bridges at over 140° are Fe–O–Fe at 3.87 Å (166°), all opposed; Fe–O–Fe at 3.92 Å (164 to 170°), all parallel; and Fe–O–Fe at 4.01 Å (168 to 176°), 2/3 opposed.", "This is the lowest state found from 35 collinear starts. The list's distances and energies, per Fe, are from rougher runs with fewer k-points, on the structure relaxed from parallel spins. With the two compared states relaxed and with the full k-points, this state lies 78 meV per Fe below parallel spins. The order that is lowest in the list ends 0.3 meV per Fe above this one. The list leaves out further states, from −66 up.", "The electrons with a U may settle in several states, and this is the lowest that a search found in this cell.", "The ground state's Fermi level lies about 0.6 eV below a gap of about 1.1 eV, with 2 holes between them for every 40 atoms.", "The crystal comes out as a metal with its U, which suits insulators: a U favours moments, and an order of charges or orbitals that would open a gap can be missed."]}}